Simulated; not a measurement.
{"formula": "Sr3CaPd8", "space_group": "R3m", "property": "orbital make-up of the electronic states", "method": {"name": "r²SCAN, with Löwdin's projections of the states", "program": "our DFT code", "known_error": "In our tests on 61 crystals, our DFT code and VASP agreed within 0.05 eV on a centre and 1 point on a share nine times in ten, but another choice of orbitals often changes a share by 10 to 60% of itself, and typically moves a centre by 0.1 eV, or by 0.3 for an early metal's d and 0.7 for a metal's p."}, "notes": ["Our DFT code projects the states on free atoms' orbitals, made orthogonal by Löwdin's method, and our own script averages over energy, so counts and shares are approximate.", "A shell's centre is the mean energy of the middle 80% of its filled states, over all its element's atoms, and its marks are the means around their 10% and 90% points. Its count includes its share of the bonds, so a formally empty shell has one too.", "Energies are from the Fermi level, and states are counted down to −12 eV. A shell may have gaps between its marks, so its centre is a mean and needn't be a level. Weight in a distant band can pull a mark far out, and the centre too.", "Densities of states are of both spins, and are converged to about 5%, except beside narrow peaks and in dips. Those at the Fermi level are averaged over about 0.1 eV, so beside a steep edge they take in its tail.", "The rest of the states lies in shells that aren't named, such as most elements' outer s, or in no orbital, as between the atoms. Most metals' empty p shells aren't projected on, so their neighbours' counts and shares take in part of that weight.", "The empty d shells of Sr and Ca are projected on for the shares, and not for the counts.", "The d shells of Sr and Ca are wide enough to take in part of the neighbours' states, so their weight at the Fermi level can be too high."], "values": {"filled_shells": {"Pd 4d": {"electrons_per_atom": 9.5, "centre_eV": -2.72, "lower_mark_eV": -4.1, "upper_mark_eV": -1.3}}, "states_at_the_fermi_level_per_eV_per_atom": 0.38, "mean_states_per_eV_per_atom_in_ranges_from_the_fermi_level": {"−1.5 to 0 eV": 0.66, "−0.3 to 0 eV": 0.36, "0 to 0.3 eV": 0.45, "0 to 1.5 eV": 0.4}, "shares_at_the_fermi_level_percent": {"Pd 4d": 48, "Sr 4d": 14, "Ca 3d": 3, "the rest": 36}, "states_at_the_fermi_level_per_eV_per_atom_of_its_element": {"Sr 4d": 0.21, "Ca 3d": 0.12, "Pd 4d": 0.28}}, "structure": {"cell": {"a": 5.525, "c": 27.055}, "sites": [["Sr", "3a", 0, 0, 0], ["Sr", "3a", 0, 0, 0.1256], ["Sr", "3a", 0, 0, 0.5019], ["Ca", "3a", 0, 0, 0.6264], ["Pd", "3a", 0, 0, 0.3131], ["Pd", "3a", 0, 0, 0.8134], ["Pd", "9b", 0.1664, 0.8336, 0.8977], ["Pd", "9b", 0.1673, 0.8327, 0.3957]], "relaxed_in": "r²SCAN", "starting_structure": "a calculated one from the Alexandria database"}, "ground_state": {"method": "r²SCAN", "program": "our DFT code", "energy_above_hull_meV_per_atom": 5, "magnetic_order": "none"}, "notes_on_the_results": {"notes": ["Within 1.5 eV of the Fermi level the density of states, per eV and atom and averaged over about 0.1 eV, is highest (1.39) at −1.35 eV. Within 1.5 eV of the Fermi level it is lowest (0.26) at +0.80 eV."]}, "run_times": {"this_property": ["Our DFT code, r²SCAN single point with density of states, 2 runs (12 atoms, 8×8×8 k-mesh, 14×14×14 k-mesh for the density of states): 91 s to 1.7 min each on 16 vCPUs (AMD EPYC).", "Of these, the runs added for the analysis of the shells (methods run: r²SCAN) used 24 vCPU-minutes.", "Of these, the runs added for the analysis of the Fermi level (methods run: r²SCAN) used 27 vCPU-minutes.", "A calculation may also rest on runs that weren't added for it."]}}